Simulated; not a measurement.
{"formula": "Zn3BeTe4", "space_group": "P-43m", "property": "point defect", "of": {"defect": "interstitial Zn"}, "method": {"name": "HSE06 supercell at one k-point, with the atoms held where r²SCAN+rVV10 left them after a search in PBEsol, and corrected for its size", "program": "VASP 6.6.1, with our DFT code for the band gap and the permittivities, and pydefect 0.10.1 for the correction"}, "notes": ["Charges from +2 to −4 were calculated, in a supercell of 48 atoms whose images lie 10.3 Å apart. There, at one mean-value k-point, away from Γ, VASP relaxed 17 defect structures with PBEsol, and then, with r²SCAN+rVV10, the best at each charge that the defect held. A relaxation stops, often at its first step in the second functional, once it is predicted to gain under 4 meV more in the first or 8 meV in the second, and that gain is counted. One that runs out of steps may have up to 50 meV left. The size correction (after Kumagai and Oba) uses a static permittivity of 9.8.", "Each charge's spin was chosen at a k-point that splits degenerate levels, and in PBEsol unless another came close there, so a higher one may be the true one. Only its likeliest places were calculated, so a lower one may have been missed. Only the nearest neighbours are listed, so longer bonds may be left out.", "The remaining notes are on the crystal's structure and ground state.", "The gap in r²SCAN+rVV10 is typically 20 to 30% too narrow, by our tests.", "With spin–orbit coupling a gap in r²SCAN+rVV10 is usually too narrow, so it needn't be nearer the real one than the gap without."], "caution": "Some of these results are doubtful; see the notes after them.", "values": {"host_band_gap_eV": 2.78, "stable_charges": [2, 1, 0, -2], "further_charges_may_be_stable": true, "transition_levels": [{"charges": "+2/+1", "above_valence_band_eV": 1.17, "below_conduction_band_eV": 1.61}, {"charges": "+1/0", "above_valence_band_eV": 1.37, "below_conduction_band_eV": 1.41}, {"charges": "0/-2", "above_valence_band_eV": 2.67, "below_conduction_band_eV": 0.11}]}, "structure": {"cell": {"a": 5.972}, "sites": [["Zn", "3c", 0, 0.5, 0.5], ["Be", "1a", 0, 0, 0], ["Te", "4e", 0.2393, 0.2393, 0.2393]], "relaxed_in": "r²SCAN+rVV10", "starting_structure": "a calculated one, made by putting other elements into a structure from the Materials Project or the Crystallography Open Database and relaxing it with the learned potential PET-OMat"}, "ground_state": {"method": "r²SCAN+rVV10", "program": "our DFT code", "energy_above_hull_meV_per_atom": 12, "magnetic_order": "none"}, "notes_on_the_results": {"notes": ["VASP then ran HSE06 on seven of the defect's structures and on the perfect cell, with the atoms held. Those are the states that were stable in r²SCAN or might become so, and the hybrid hasn't tested any other charge. The valence-band top is the perfect cell's highest level, moved by r²SCAN's step from its k-point to the true top, and the gap of 2.8 eV is HSE06's by our DFT code. These values leave out spin–orbit coupling, which narrows the ground state's gap by 0.28 eV.", "As the Fermi level rises through the gap, the defect's charge goes from +2 to +1, then 0, then −2. (+2/+1) lies 1.17 eV above the valence-band top and 1.61 eV below the conduction-band bottom. (+1/0) lies 1.37 eV above the valence-band top and 1.41 eV below the conduction-band bottom. (0/−2) lies 2.67 eV above the valence-band top and 0.11 eV below the conduction-band bottom. It takes more than one electron at once, but there the charge −1 lies 0.02 eV higher, so near that a negative U isn't shown.", "Counting from the valence-band top, the study from r²SCAN+rVV10's energies, in the same gap, has (+2/+1) at 1.06 eV; (+1/0) at 1.34 eV; (0/−2) at 2.52 eV.", "At a charge of +2, it has 4 Te at 2.65 Å, 4 Zn at 3.05 to 3.08 Å and 2 Be at 3.06 Å. At a charge of +1, with one unpaired electron and 41% of the atoms' spin on one Zn, it has 4 Te at 2.78 Å and 6 Zn at 3.00 to 3.07 Å. At a charge of 0, it has 4 Te at 2.90 Å and 6 Zn at 2.91 to 3.00 Å. At a charge of −2, it has 5 Zn at 2.49 to 2.71 Å and 2 Te at 2.89 Å, and 4 Zn atoms have moved 0.6 to 0.7 Å towards it.", "That near the conduction-band bottom, and at so high a charge, (0/−2) may not lie in the gap at all, given the error of the correction for the cell's size.", "The charge +1 is stable by only 0.10 eV, which is within this method's error, so it may not be stable at all. HSE06 often makes so wide a gap too narrow, by a few tenths of an eV or, in the widest, by over 2 eV, so levels may lie further from one edge or both than is given, and one just inside the true gap may be missed."], "on_the_method": {"known_error": "This sort of defect wasn't checked systematically, but donors' levels deeper than 0.1 eV were 0.3 eV from measured ones on average, and anion vacancies' 0.5 eV."}}, "run_times": {"this_property": ["Our DFT code, r²SCAN single point, 2 runs (8 atoms): 6 s (54 k-points) and 8 s (256 k-points) on 4 vCPUs (AMD EPYC).", "Our DFT code, r²SCAN single point with band energies, 2 runs (8 atoms, 54 k-points): 5 s (bands at 4 k-points) and 8 s (bands at 19 k-points) on 4 vCPUs (AMD EPYC).", "Our DFT code, HSE06 single point (8 atoms, 54 k-points): 18 s on 16 vCPUs (AMD EPYC).", "Our DFT code, r²SCAN single point with band energies (8 atoms, 5×5×5 k-mesh, bands at 4 k-points): 9 s on 4 vCPUs (AMD EPYC).", "Our DFT code, r²SCAN DFPT Γ-point phonons, permittivity and Born charges with their ground state (8 atoms, 5×5×5 k-mesh, further k-points of its own for the field's response): 93 s on 4 vCPUs (Intel Xeon Platinum 8124M).", "pydefect, finite-size charge corrections, 27 runs: 2 to 3 s each on 4 vCPUs, summing to 64 s.", "Its runs, timed or not, include those on the perfect crystal, and the semilocal search for the defect's structures."]}}